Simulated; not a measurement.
{"material": "VSi2", "space_group": "P6_222 (180)", "method": "Plane-wave PAW DFT in our DFT code, on a perfect, fully ordered crystal, which may really be disordered, or stable only at another pressure or temperature. The main method, r²SCAN, relaxed it at 0 K within its space group, and searched its primitive cell for a lower electronic or magnetic state. Its Fermi surface is in r²SCAN, PBEsol, LAK (the meta-GGA of Lebeda, Aschebrock and Kümmel) and HSE06, all from that structure and any moments, with no further search. Spin–orbit coupling is left out unless it's named. The interpolated bands were cut into sheets at a row of energies, for a thermal mean at 295 K, and Chambers's formula was summed over the electrons' semiclassical orbits on them, without magnetic breakdown. Except in any section on phonons, the scattering isn't calculated. Every state is assumed to have either the same mean free path λ or the same relaxation time, whose size then cancels from the weak-field Hall coefficient.", "definitions": "The Hall tensor R is that of E = (R B) × J, and is negative for electrons. Its mean is a third of its trace. The Hall density is 1/|eR|, from that mean, and counts the carriers only for a single round pocket. ρλ is the resistivity times an equal path, and its mean is that of the mean conductivity. The Hall mobility is the size of the mean R over the mean resistivity, so in an anisotropic metal it mixes directions. It's left out where the anisotropy is extreme, or puts it above the mobility for every choice of axes. The ballistic conductance is per area of the named plane. x lies along a, y in the plane of a and b, and z at right angles to both.", "tests": "Our tests, as shares of a Hall tensor's largest component (or of 0.5e-10 m³/C, if that is more), for assumed scattering: in the main method, finer meshes and sheets moved about 4,000 metals' tensors at 0 K by a median 0.3%, about one in 100 by over 10%, and the worst by 56%. Our own sum over the triangles stands in for the orbits where the usual sheets failed, where ρλ differs over tenfold between directions, or where the tensors at 0 and 295 K lie very far apart. In PBEsol, VASP with BoltzTraP2 repeated 131 cells of up to 8 atoms within a median 2.5% for equal paths and 5% for equal times, though a tenth were over about 20% off, and the worst 73%. The finer settings moved the mean transverse magnetoresistance at 100 T nm by a median 0.3% of itself and up to 20%, where it's over 0.001%. HSE06's k-mesh is twice as coarse as the others', and neither it nor the phonons' meshes were tested.", "lab_check": "Our Hall coefficients missed their lab check, which was fixed beforehand for equal paths. In 15 nonmagnetic compounds at room temperature, two of them silicides and none an aluminide, the main method's differed from the measured ones by a median 59%, with one sign wrong, and 5 of 14 elements' signs were wrong too. For equal times the compounds' differed by 57%, with no sign wrong. With the phonons' own scattering they differed by 39%, with no sign wrong, in the 14 that gave a value. Most of the measurements are of films or were read off figures, and three doubtful ones were left out. Other studies of three of our worst misses, which we looked for only afterwards, differ from those used by up to tenfold and lie nearer to ours, so these figures may overstate our errors up to twofold.", "series": ["The Si–V system: Hall coefficients", "Crystals in P6_222 with 6 Si and 3 X in the primitive cell: Hall coefficients"], "doubts": ["Some of these results are doubtful; see the notes after them."], "with_the_phonons'_scattering": {"method": "The linearised Boltzmann equation was solved at 295 K, at each functional's own 0 K lattice and without spin–orbit coupling, with harmonic phonons and their couplings from density-functional perturbation theory. It leaves out thermal expansion, anharmonicity, defects and all other scattering. The mean free path is ρλ over the resistivity, averaged over three axes.", "by_method": {"r²SCAN": {"Hall_coefficient_1e-10_m3_C": {"field along a": -3.46, "field along c": 2.12, "mean": -1.6}, "resistivity_uohm_cm": {"along a": 69.7, "along c": 33.3, "mean": 51.1}, "mean_free_path_nm": 3.38, "Hall_mobility_cm2_V_s": 3.1, "cell_lengths_A": [4.53, 4.53, 6.326]}}, "the_resistivity's_lab_check": "This method missed its lab check. At room temperature the main method differed from the measured phonon-limited resistivities of 10 compounds by a factor of 1.6 on average (7 too low). Studies of one compound can differ by 70%. It differed from 16 less certain values, most of which include defects' resistance, by a factor of 1.9 on average (15 too low)."}, "Hall_coefficient_at_295_K_for_assumed_scattering_1e-10_m3_C": {"r²SCAN": {"equal_mean_free_paths": {"field along a": -1.3, "field along c": 1.19, "mean": -0.469}, "equal_relaxation_times": {"field along a": -3.4, "field along c": 1.53, "mean": -1.75}}, "PBEsol": {"equal_mean_free_paths": {"field along a": -1.79, "field along c": -0.399, "mean": -1.33}, "equal_relaxation_times": {"field along a": -3.5, "field along c": 0.228, "mean": -2.26}}, "LAK": {"equal_mean_free_paths": {"field along a": -1.18, "field along c": 2.27, "mean": -0.028}, "equal_relaxation_times": {"field along a": -3.4, "field along c": 2.21, "mean": -1.53}}, "HSE06": {"equal_mean_free_paths": {"field along a": 0.093, "field along c": 3.57, "mean": 1.25}, "equal_relaxation_times": {"field along a": -3.35, "field along c": 0.885, "mean": -1.94}}}, "its_mean_for_equal_paths": {"sign": "The methods disagree on its sign.", "range_across_methods_1e-10_m3_C": 2.58, "as_percent_of_their_mean_size": 340.0, "equal_times_give_the_opposite_sign_in": ["HSE06"]}, "from_that_mean": {"r²SCAN": {"sign": "as of electrons", "Hall_density_1e22_per_cm3": 13.3, "Hall_density_per_atom": 1.66, "Hall_mobility_for_each_nm_of_path_cm2_V_s": 0.267}, "PBEsol": {"sign": "as of electrons", "Hall_density_1e22_per_cm3": 4.7, "Hall_density_per_atom": 0.587, "Hall_mobility_for_each_nm_of_path_cm2_V_s": 0.802}}, "by_band_in_r²SCAN_for_equal_paths": {"about": "The bands near the Fermi level, upwards in energy, but for those with next to no part. Two that a screw axis sticks together on a face of the zone count as one.", "bands": [{"percent_of_the_conductivity": 13.7, "part_of_the_mean_Hall_coefficient_1e-10_m3_C": 1.81}, {"percent_of_the_conductivity": 79.1, "part_of_the_mean_Hall_coefficient_1e-10_m3_C": -0.606}, {"percent_of_the_conductivity": 7.2, "part_of_the_mean_Hall_coefficient_1e-10_m3_C": -1.67}]}, "magnetoresistance": {"about": "The rise of the resistivity in a field, in % and to no finer than 0.001, for equal paths. It depends only on the field times the path. A mean is over fields and currents along x, y and z. These values have no lab check.", "transverse_mean": {"r²SCAN": {"100 T nm": 0.81, "1000 T nm": 32.0}, "PBEsol": {"100 T nm": 0.84, "1000 T nm": 34.0}, "LAK": {"100 T nm": 0.8, "1000 T nm": 30.0}, "HSE06": {"100 T nm": 0.47, "1000 T nm": 24.0}}, "longitudinal_mean": {"r²SCAN": {"100 T nm": 0.46, "1000 T nm": 19.0}, "PBEsol": {"100 T nm": 0.47, "1000 T nm": 19.0}, "LAK": {"100 T nm": 0.44, "1000 T nm": 18.0}, "HSE06": {"100 T nm": 0.35, "1000 T nm": 16.0}}, "in_r²SCAN_at_100_T_nm": {"field along x": {"current along x": 0.51, "current along y": 0.93, "current along z": 0.48}, "field along y": {"current along x": 0.93, "current along y": 0.5, "current along z": 0.47}, "field along z": {"current along x": 1.0, "current along y": 1.0, "current along z": 0.37}}}, "Fermi_surface": {"r²SCAN": {"rho_lambda_1e-16_ohm_m2": {"along a": 18.1, "along c": 16.6, "mean": 17.5}, "mean_speed_1e5_m_s": 2.86, "ballistic_conductance_1e15_S_m2": {"(0001)": 0.406, "(10-10)": 0.404, "(11-20)": 0.409, "(10-11)": 0.437}}, "PBEsol": {"rho_lambda_1e-16_ohm_m2": {"along a": 17.2, "along c": 15.4, "mean": 16.6}, "mean_speed_1e5_m_s": 2.66, "ballistic_conductance_1e15_S_m2": {"(0001)": 0.438, "(10-10)": 0.425, "(11-20)": 0.431, "(10-11)": 0.461}}, "LAK": {"rho_lambda_1e-16_ohm_m2": {"along a": 18.4, "along c": 17.2, "mean": 18.0}, "mean_speed_1e5_m_s": 2.98, "ballistic_conductance_1e15_S_m2": {"(0001)": 0.392, "(10-10)": 0.395, "(11-20)": 0.399, "(10-11)": 0.427}}, "HSE06": {"rho_lambda_1e-16_ohm_m2": {"along a": 21.0, "along c": 19.4, "mean": 20.5}, "mean_speed_1e5_m_s": 4.09, "ballistic_conductance_1e15_S_m2": {"(0001)": 0.342, "(10-10)": 0.342, "(11-20)": 0.352, "(10-11)": 0.375}}}, "at_0_K": {"Hall_coefficient_1e-10_m3_C": {"r²SCAN": {"equal_mean_free_paths": {"field along a": -0.863, "field along c": 0.787, "mean": -0.313}, "equal_relaxation_times": {"field along a": -2.87, "field along c": 2.13, "mean": -1.2}}}, "largest_change_of_a_component_with_finer_meshes_and_sheets_in_r²SCAN": {"equal_mean_free_paths": {"1e-10_m3_C": 0.001, "percent_of_the_largest_component": 0.1}, "equal_relaxation_times": {"1e-10_m3_C": 0.02, "percent_of_the_largest_component": 0.7}}}, "copper_calculated_likewise": {"Hall_coefficient_at_295_K_1e-10_m3_C": {"with_the_phonons'_scattering": {"r²SCAN": -0.399, "PBEsol": -0.389, "RPBE": -0.477}, "equal_mean_free_paths": {"r²SCAN": -0.357, "PBEsol": -0.358, "LAK": -0.35, "HSE06": -0.375}, "equal_relaxation_times": {"r²SCAN": -0.452, "PBEsol": -0.453, "LAK": -0.444, "HSE06": -0.472}}, "transverse_magnetoresistance_at_100_T_nm_percent": {"r²SCAN": 0.027, "PBEsol": 0.027, "LAK": 0.027, "HSE06": 0.028}}, "structure_in_r²SCAN": {"conventional_cell": {"lengths_A": [4.5298, 4.5298, 6.3261], "angles_deg": [90.0, 90.0, 120.0]}, "primitive_vectors_A": [[4.5298, 0.0, 0.0], [-2.2649, 3.9229, 0.0], [0.0, 0.0, 6.3261]], "fractional_sites": [["V", 0.0, 0.5, 0.1667], ["V", 0.5, 0.5, 0.8333], ["V", 0.5, 0.0, 0.5], ["Si", 0.8373, 0.6746, 0.5], ["Si", 0.1627, 0.8373, 0.8333], ["Si", 0.6746, 0.8373, 0.1667], ["Si", 0.1627, 0.3254, 0.5], ["Si", 0.8373, 0.1627, 0.8333], ["Si", 0.3254, 0.1627, 0.1667]]}, "notes_on_the_results": {"doubts": ["In r²SCAN its bands' parts of the mean Hall coefficient for equal paths nearly cancel, so unequal scattering could change even its sign."]}, "run_times": ["r²SCAN relaxation of the crystal, with a search for lower electronic states, in our DFT code (9 atoms): 85 s on 16 vCPUs (AMD EPYC).", "r²SCAN Fermi sheets at 295 K, with their orbits in a magnetic field, in our DFT code (9 atoms): 136 s on 16 vCPUs (Intel Xeon).", "r²SCAN Fermi sheets at 0 K, with their orbits in a magnetic field, in our DFT code, 2 runs (9 atoms): 11 to 39 s each on 16 vCPUs (AMD EPYC).", "PBEsol Fermi sheets at 295 K, with their orbits in a magnetic field, in our DFT code (9 atoms): 98 s on 16 vCPUs (Intel Xeon).", "LAK Fermi sheets at 295 K, with their orbits in a magnetic field, in our DFT code (9 atoms): 60 s on 16 vCPUs (AMD EPYC).", "HSE06 Fermi sheets at 295 K, with their orbits in a magnetic field, in our DFT code (9 atoms): 89 s on 16 vCPUs (Intel Xeon).", "r²SCAN phonons and their Hall coefficient, in our DFT code (9 atoms): 1,295 s on 32 vCPUs (Intel Xeon)."]}